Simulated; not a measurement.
{"formula": "ThOSe", "space_group": "P4/nmm", "property": "electric field gradients and quadrupole couplings", "method": {"name": "r²SCAN", "program": "dft", "known_error": "In our tests on 74 crystals, 83 quadrupole couplings of various elements lay typically 10% from the measured ones, and within 25% four times in five, though small ones can be far off."}, "notes": ["The gradients are for atoms at rest. Vzz is the tensor's principal value of largest size. A coupling is the size of eQVzz/h, for the isotope's tabulated quadrupole moment Q (Stone, IAEA, INDC(NDS)-0833, 2021).", "Spin–orbit coupling is left out, which can move the gradients at and beside Th. In our tests it moved some heavy elements' by next to nothing, and Bi's in Bi₂Se₃ by over half.", "We haven't compared a gradient at Th with measurement, so the known error doesn't cover it.", "The remaining notes are on the crystal's structure and ground state.", "The gap in r²SCAN is typically 20 to 30% too narrow, by our tests.", "With spin–orbit coupling a gap in r²SCAN is usually too narrow, so it needn't be nearer the real one than the gap without."], "structure": {"origin_choice": 2, "cell": {"a": 4.038, "c": 7.071}, "sites": [["Th", "2c", 0.25, 0.25, 0.1876], ["O", "2a", 0.75, 0.25, 0], ["Se", "2c", 0.25, 0.25, 0.6384]], "relaxed_in": "r²SCAN", "starting_structure": "a measured one from the Crystallography Open Database"}, "values": {"sites": {"Th": {"Vzz_1e21_V_per_m2": 12.0, "asymmetry": 0.0, "isotope": "229Th", "quadrupole_coupling_size_MHz": 901, "highest_NQR_line_MHz": 270}, "O": {"Vzz_1e21_V_per_m2": 0.27, "asymmetry": 0.0, "Vzz_axis": "along c", "isotope": "17O", "quadrupole_coupling_size_MHz": 0.167, "highest_NQR_line_MHz": 0.05}, "Se": {"Vzz_1e21_V_per_m2": -3.17, "asymmetry": 0.0}}}, "ground_state": {"method": "r²SCAN", "program": "dft", "energy_above_hull_meV_per_atom": 0, "magnetic_order": "none"}, "notes_on_the_results": {"notes": ["By Löwdin's projections, O's p orbital along the axis of Vzz holds 1.62 electrons, and the two across it 1.62 each on average. These counts move charge from anions to cations, so they compare only between sites with like neighbours, and to about 0.03 electron. In our tests an imbalance of under 0.2 electron followed the gradient poorly."]}, "run_times": {"this_property": ["r²SCAN single point with electric field gradients (6 atoms, 384 k-points): 7 s on 4 vCPUs (AMD EPYC).", "r²SCAN single point (6 atoms, 384 k-points): 8 s on 4 vCPUs (AMD EPYC).", "Together these used 60 vCPU-seconds."]}}